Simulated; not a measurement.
{"formula": "BaCu4Si2", "space_group": "Cmmm", "property": "plasma frequency and Fermi velocity", "method": {"name": "r²SCAN", "program": "The DFT code and BoltzTraP2 26.3.1", "known_error": "In our tests on 28 metals, its plasma frequencies missed the measured ones by 13% in the median and were mostly too high, most of all in the magnets Fe and FeSn, at 1.7 and 2.6 times the measured."}, "notes": ["BoltzTraP2 interpolated the bands from 302 irreducible k-points. The sums over the Fermi surface are at 300 K, without spin–orbit coupling. The plasma frequency is Drude's, unscreened. All electrons are taken to have one mean free path λ, which isn't calculated. Correlations that make electrons heavier are left out."], "structure": {"cell": {"a": 4.132, "b": 14.507, "c": 4.182}, "sites": [["Ba", "2a", 0, 0, 0], ["Cu", "4i", 0, 0.3018, 0], ["Cu", "4j", 0, 0.2006, 0.5], ["Si", "4j", 0, 0.374, 0.5]], "relaxed_in": "r²SCAN", "starting_structure": "a calculated one from the Alexandria database"}, "values": {"plasma_frequency_eV": 5.27, "rms_fermi_velocity_1e5_m_per_s": 6.99, "resistivity_times_mean_free_path_1e-16_ohm_m2": 13.0, "lowest_plasma_frequency_eV": 4.77, "highest_plasma_frequency_eV": 5.74, "resistivity_times_mean_free_path_along_best_axis_1e-16_ohm_m2": 10.8, "resistivity_times_mean_free_path_along_worst_axis_1e-16_ohm_m2": 16.6}, "ground_state": {"method": "r²SCAN", "program": "dft", "energy_above_hull_meV_per_atom": 79, "magnetic_order": "none"}, "notes_on_the_results": {"notes": ["The plasma frequency is 5.74 eV along a, 5.26 along c and 4.77 along b, with a root mean square of 5.27. On their own k-mesh, these sums have 0.39 states per eV and atom at the Fermi level.", "The resistivity times λ is 10.8 × 10⁻¹⁶ Ω m² along a, 12.7 along c and 16.6 along b, with a harmonic mean of 13.0."]}, "run_times": {"this_property": ["r²SCAN single point with band energies (7 atoms, 336 k-points, bands at 116 k-points): 42 s on 4 vCPUs (Intel Xeon).", "r²SCAN single point with band energies, 2 runs (7 atoms, 336 k-points): 7 s (bands at 302 k-points) and 11 s (bands at 320 k-points) on 16 vCPUs (Intel Xeon).", "BoltzTraP2, band interpolation and Boltzmann transport, 2 runs (7 atoms, 5 bands): 8 s (302 irreducible k-points) and 9 s (116 irreducible k-points) on 4 vCPUs (AMD EPYC).", "Together these used 8.7 vCPU-minutes."]}}